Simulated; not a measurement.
{"formula": "Zr2CrZn16", "space_group": "R3m", "property": "electric field gradients and quadrupole couplings", "method": {"name": "r²SCAN", "program": "dft", "known_error": "In our tests on 74 crystals, none a known magnet or with a U, 83 quadrupole couplings lay typically 10% from the measured ones, but small ones can be far off, and in four salts with nearly degenerate d orbitals Fe's Mössbauer splittings were mostly 1.6 to 3 times too large."}, "notes": ["The gradients are for atoms at rest. Vzz is the tensor's principal value of largest size. A coupling is the size of eQVzz/h, for the isotope's tabulated quadrupole moment Q (Stone, IAEA, INDC(NDS)-0833, 2021). A site's number counts its element's sites in the structure's order.", "The gradients are those of the magnetic state, whose order, uneven filling of the orbitals or slight distortion can give a site a gradient or an asymmetry that the structure's symmetry forbids. Where it makes a site's atoms differ, the largest is given. An NQR line leaves out the hyperfine field of that order, which would split it.", "The remaining notes are on the crystal's structure and ground state.", "r²SCAN puts the magnetic metals Cr, Fe and Co too low in energy beside many of their compounds, so one that has been made can seem unstable, most of all where that element is among its competing phases.", "r²SCAN can give a metal moments that are too large, or that the real one lacks, and can choose the wrong order."], "caution": "Some of these results are doubtful; see the notes after them.", "structure": {"cell": {"a": 8.735, "c": 12.789}, "sites": [["Zr", "3a", 0, 0, 0], ["Zr", "3a", 0, 0, 0.3251], ["Cr", "3a", 0, 0, 0.5642], ["Zn", "3a", 0, 0, 0.7714], ["Zn", "9b", 0.1642, 0.8358, 0.1417], ["Zn", "9b", 0.167, 0.833, 0.4929], ["Zn", "9b", 0.1755, 0.8245, 0.8423], ["Zn", "18c", 0.0353, 0.3685, 0.3257]], "relaxed_in": "r²SCAN", "starting_structure": "a calculated one from the Alexandria database"}, "values": {"sites": {"Zr1": {"Vzz_1e21_V_per_m2": -0.3, "asymmetry": 0.0, "isotope": "91Zr", "quadrupole_coupling_size_MHz": 1.28, "highest_NQR_line_MHz": 0.385}, "Zr2": {"Vzz_1e21_V_per_m2": 0.32, "asymmetry": 0.0, "isotope": "91Zr", "quadrupole_coupling_size_MHz": 1.37, "highest_NQR_line_MHz": 0.412}, "Cr": {"Vzz_1e21_V_per_m2": -0.69, "asymmetry": 0.0, "isotope": "53Cr", "quadrupole_coupling_size_MHz": 2.52, "highest_NQR_line_MHz": 1.26}, "Zn1": {"Vzz_1e21_V_per_m2": -3.27, "asymmetry": 0.0, "Vzz_axis": "along c (along its bonds to Cr and Zr)", "isotope": "67Zn", "quadrupole_coupling_size_MHz": 9.63, "highest_NQR_line_MHz": 2.89}, "Zn2": {"Vzz_1e21_V_per_m2": -2.86, "asymmetry": 0.97, "isotope": "67Zn", "quadrupole_coupling_size_MHz": 8.44, "highest_NQR_line_MHz": 2.24}, "Zn3": {"Vzz_1e21_V_per_m2": -0.78, "asymmetry": 0.4, "Vzz_axis": "at 55° to its shortest bond (to Zn)", "isotope": "67Zn", "quadrupole_coupling_size_MHz": 2.3, "highest_NQR_line_MHz": 0.67}, "Zn4": {"Vzz_1e21_V_per_m2": 1.43, "asymmetry": 0.62, "Vzz_axis": "at 87° to its shortest bond (to Zn)", "isotope": "67Zn", "quadrupole_coupling_size_MHz": 4.22, "highest_NQR_line_MHz": 1.19}, "Zn5": {"Vzz_1e21_V_per_m2": -2.26, "asymmetry": 0.84, "Vzz_axis": "at 41° to its shortest bond (to Zn)", "isotope": "67Zn", "quadrupole_coupling_size_MHz": 6.67, "highest_NQR_line_MHz": 1.81}}}, "ground_state": {"method": "r²SCAN", "program": "dft", "energy_above_hull_meV_per_atom": 38, "magnetic_order": "ferromagnetic"}, "notes_on_the_results": {"notes": ["At Zr1, Zr2 and Cr, a coarser mesh of k-points may change the gradient by up to a quarter, or by 0.04 × 10²¹ V/m² where it is small.", "Where the asymmetry is near 1, Vzz's sign and axis say little."]}, "run_times": {"this_property": ["r²SCAN single point with electric field gradients, 2 runs (19 atoms, spin-polarised): 2.0 min (400 k-points) and 4.6 min (864 k-points) on 16 vCPUs (Intel Xeon)."]}}